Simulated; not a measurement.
{"material": "amorphous Sb₃₄Se₆₆", "family": "selector and phase-change alloys", "design": {"base": "Se", "second": "Sb", "second_percent": 34, "third": null, "third_percent": 0, "fourth": null, "fourth_percent": 0}, "nominal_atomic_percent": {"Sb": 34.0, "Se": 66.0}, "method": "One cell of this glass. A learned potential (a NEP) made a melt of about 100 atoms at 1400 K. The DFT code then cooled it on r²SCAN+rVV10's own forces, from 1200 to 300 K at 14 K/ps under 0.3 GPa, at Γ, with large-core PAW datasets, a cutoff of 300 eV, a smearing of 0.15 eV, steps of 10 fs and a loose convergence of the electrons. It then relaxed the atoms and the volume at 0 K, with its usual datasets. One cell's values scatter about the glass's. The load was chosen to bring six trial glasses near their measured densities when a learned potential cooled them. So fast a quench leaves more disorder than a real glass has, and the composition may really crystallise or unmix. The DFT code calculated the cells in r²SCAN+rVV10 at Γ, without spin. A cell counts as relaxed if no force is over 0.15 eV/Å. A learned potential proposes how the ions follow a strain or a field, and directions in which it slides are pinned. That can leave one cell's modulus a fifth too high. The moduli are Voigt's averages, an upper bound. Neighbours are counted within 0.4 Å of the sum of their covalent radii but not across four-membered rings, and their means are over the atoms. The mean bond length averages each kind of bond's median. The formation energy is from the elements' crystals, in the same build and at the same cutoff but on their own k-meshes, with no correction. The electrons' responses are plain r²SCAN's. ε∞ and the Born charges are by perturbation theory, on a shifted 2×2×2 mesh. The spectrum is the DFT code's, of independent electrons on a 2×2×2 mesh, with the empty bands raised by HSE06's shift. Tauc's line is fitted where α is 100,000 to 400,000 per cm. The index is at 1550 nm, from that spectrum alone. The index leaves out the defects' absorption, below the Tauc gap or under 0.25 eV in r²SCAN. From that cut up to the foot of the range of Tauc's fit, or to 0.2 eV above the cut if that is higher, ε₂ is capped by a curve of Tauc's form, (1 − cut/E)², which is scaled to meet the spectrum there, so that ε₂ falls to zero with no step. That shape is a choice. The cut, and the share of ε₂ that the cap keeps, are the whole glass's. A nearly gapless cell's index can be a fifth from the others'. In plain r²SCAN this cell's gap is 1.08 eV at Γ, but 0.87 eV on the spectrum's mesh, so a gap at Γ overstates its band gap.", "check_against_measurements": "None of these values has been checked against measurements.", "atoms_in_the_cell": {"Sb": 34, "Se": 66}, "density_g_per_cm3": 5.144, "youngs_modulus_gpa": null, "mean_coordination": 2.38, "mean_bond_length_angstrom": 2.593, "formation_energy_ev_per_atom": -0.149, "static_dielectric_constant": 21.453, "refractive_index": 3.179, "tauc_gap_ev": 1.404, "bulk_modulus_gpa": null, "shear_modulus_gpa": null, "electronic_dielectric_constant": 10.247, "hse06_gap_between_levels_at_gamma_ev": 1.511, "failures": [], "structure_relaxed_by_dft": {"cubic_cell_side_angstrom": 14.453, "positions_angstrom": {"Sb": [[13.965, 7.429, 0.305], [13.597, 11.711, 5.089], [4.49, 5.282, 7.315], [11.909, 0.426, 6.071], [6.432, 11.535, 2.69], [3.66, 11.738, 11.548], [13.53, 7.824, 4.466], [3.382, 14.004, 5.176], [0.19, 11.061, 1.015], [2.344, 7.983, 11.878], [0.947, 3.702, 7.587], [13.508, 1.586, 10.441], [8.622, 5.722, 13.777], [7.206, 9.193, 12.93], [5.584, 1.254, 13.928], [9.687, 8.507, 6.516], [8.987, 11.921, 8.339], [13.359, 8.369, 8.331], [2.791, 3.193, 0.419], [2.291, 4.116, 3.884], [5.362, 4.897, 11.986], [9.424, 12.777, 0.728], [6.136, 8.794, 8.934], [13.601, 2.077, 2.212], [0.171, 12.741, 8.524], [9.665, 1.386, 13.103], [12.486, 11.622, 11.43], [10.104, 4.151, 10.558], [13.601, 5.525, 10.88], [8.943, 5.741, 4.072], [9.739, 2.173, 3.163], [5.489, 6.553, 3.664], [3.36, 9.851, 4.542], [9.86, 8.972, 1.802]], "Se": [[4.802, 0.624, 9.782], [6.578, 4.368, 8.782], [0.065, 4.567, 2.594], [3.694, 6.192, 10.524], [11.409, 3.308, 1.597], [1.783, 13.116, 12.709], [7.35, 10.289, 7.083], [4.28, 0.26, 2.831], [5.546, 0.85, 6.079], [3.59, 9.583, 8.617], [2.346, 0.813, 1.546], [12.876, 2.712, 5.351], [7.791, 7.568, 0.998], [0.771, 6.677, 9.041], [2.527, 11.886, 0.182], [8.319, 9.885, 3.681], [1.108, 12.172, 3.546], [3.629, 2.395, 12.506], [0.656, 1.78, 5.708], [8.131, 4.03, 2.3], [8.502, 5.249, 7.799], [9.969, 9.517, 12.98], [11.579, 13.338, 3.764], [5.569, 4.385, 5.108], [10.63, 9.895, 10.729], [7.447, 6.76, 11.644], [11.026, 6.838, 2.793], [5.529, 13.663, 11.49], [5.272, 3.341, 1.161], [6.301, 14.272, 8.008], [12.012, 6.924, 6.452], [11.049, 10.482, 7.53], [0.141, 10.683, 10.118], [10.184, 3.944, 5.356], [9.196, 7.355, 8.822], [1.049, 8.788, 1.959], [13.992, 9.486, 13.206], [4.279, 8.323, 13.599], [4.713, 11.806, 5.57], [12.09, 4.531, 8.961], [14.365, 2.363, 14.141], [8.904, 13.152, 6.016], [1.251, 0.196, 9.9], [4.771, 6.053, 14.265], [4.54, 9.859, 2.212], [1.228, 6.091, 13.313], [1.609, 5.602, 5.903], [3.067, 6.336, 2.758], [0.767, 3.491, 11.028], [12.107, 13.949, 1.545], [13.111, 0.731, 12.968], [11.592, 4.293, 12.779], [0.414, 9.296, 6.379], [6.92, 11.707, 0.128], [10.939, 6.645, 13.037], [3.398, 3.046, 8.075], [3.438, 11.914, 8.93], [12.198, 9.959, 3.799], [12.143, 13.285, 9.351], [5.1, 8.156, 5.675], [6.809, 10.549, 10.668], [9.674, 13.268, 12.64], [10.159, 1.586, 10.468], [7.315, 2.158, 12.243], [8.199, 0.531, 1.287], [9.428, 0.943, 6.542]]}}, "notes_on_the_results": {"why_null": "Values of youngs_modulus_gpa, bulk_modulus_gpa and shear_modulus_gpa that aren't known to be sound are left out."}, "run_times": ["melt and quench on a learned NEP in LAMMPS, and an anneal on PET-MAD-S 1.6, of which only 4 hot melts are used here, 6 runs (100 atoms): 1,310 to 1,643 s each on 4 vCPUs (AMD EPYC).", "r²SCAN+rVV10 dynamics in the DFT code, for one of a quench's four stages, 16 runs (100 atoms): 158 to 330 s each on one H200.", "r²SCAN+rVV10 relaxation, 4 runs (100 atoms): 100 to 160 s each on 8 vCPUs (AMD EPYC).", "r²SCAN optical spectrum and HSE06 levels in the DFT code, 4 runs (100 atoms): 133 to 197 s each on 16 vCPUs (AMD EPYC, Intel Xeon).", "r²SCAN+rVV10 elastic constants in the DFT code, with the ions' moves proposed by the learned potential PET-MAD-S 1.6, 4 runs (100 atoms): 192 to 575 s each on 16 vCPUs (AMD EPYC, Intel Xeon).", "r²SCAN response to a field in the DFT code, 4 runs (100 atoms): 367 to 3,628 s each on 16 vCPUs (AMD EPYC, Intel Xeon).", "r²SCAN+rVV10 force constants in the DFT code, along moves proposed by the learned potential PET-MAD-S 1.6, 4 runs (100 atoms): 136 to 377 s each on 16 vCPUs (AMD EPYC, Intel Xeon)."]}